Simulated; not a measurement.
{"formula": "Y(SH)3", "space_group": "P6_3/m", "property": "effective masses", "method": {"name": "r²SCAN without spin–orbit coupling or phonons, as the bare bands' conductivity masses, averaged over each edge's carriers at 300 K", "program": "The DFT code and BoltzTraP2 26.3.1", "known_error": "In our tests against HSE06 with spin–orbit coupling, r²SCAN's mean masses were 8% off for the electrons of 12 semiconductors and 13% off for the holes of nine, which were mostly too light."}, "notes": ["A carrier's mass is the harmonic mean over directions.", "The distance to the next band is the least at one k-point, among the states within 0.1 eV of the edge.", "The remaining notes are on the crystal's structure and ground state.", "The gap in r²SCAN is typically 20 to 30% too narrow, by our tests."], "structure": {"cell": {"a": 7.868, "c": 4.146}, "sites": [["Y", "2c", "1/3", "2/3", 0.25], ["H", "6h", 0.2534, 0.1172, 0.25], ["S", "6h", 0.407, 0.0872, 0.25]], "relaxed_in": "r²SCAN", "starting_structure": "a calculated one, made by putting other elements into a structure from the Materials Project or the Crystallography Open Database and relaxing it with the learned potential PET-OMat"}, "values": {"electron_mass_mₑ": 0.58, "electron_masses_by_direction_mₑ": {"in the ab plane": 0.65, "along c": 0.48}, "electron_density_of_states_mass_mₑ": 0.57, "effective_density_of_conduction_states_at_300_K_per_cm3": 1.1e+19, "conduction_bottom_at": "Γ", "distance_to_the_next_conduction_band_eV": 0.52, "hole_mass_mₑ": 0.84, "hole_masses_by_direction_mₑ": {"in the ab plane": 1.4, "along c": 0.48}, "hole_density_of_states_mass_mₑ": 0.88, "effective_density_of_valence_states_at_300_K_per_cm3": 2.1e+19, "valence_top_at": "Γ", "distance_to_the_next_valence_band_eV": 0.7}, "ground_state": {"method": "r²SCAN", "program": "dft", "energy_above_hull_meV_per_atom": 17, "magnetic_order": "none"}, "run_times": {"this_property": ["r²SCAN single point with band energies (14 atoms, 54 k-points, bands at 36 k-points): 11 s on 4 vCPUs (Intel Xeon).", "r²SCAN single point with band energies, 4 runs (14 atoms, 54 k-points): from 4 s (bands at 76 k-points) to 12 s (bands at 320 k-points) on 16 vCPUs (Intel Xeon), summing to 36 s.", "BoltzTraP2, band interpolation and Boltzmann transport (14 atoms, 3 bands, 229 irreducible k-points): 3 s on 4 vCPUs (AMD EPYC).", "Together these used 11 vCPU-minutes."]}}